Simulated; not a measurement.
{"formula": "Ta2VF12", "space_group": "P-1", "property": "phonon spectrum", "method": {"name": "harmonic phonons by finite displacements in r²SCAN+U+rVV10", "program": "The DFT code for the forces and phonopy 4.13 for the interpolation, with our own scripts for the force constants and sums", "known_error": "In our tests of r²SCAN on magnetic insulators, mostly with a U, the highest optical frequency at Γ, without any longitudinal shift, was typically 1% from the measured one and at worst 35% (17 crystals), and the entropy, which lacks the spins' part, up to 22% too low (4)."}, "notes": ["The force constants are from frozen waves at 8 distinct wavevectors, on a superlattice that is at least 9 Å across.", "The LO–TO splitting is from Born charges and ε∞ found by perturbation theory with PBEsol+U, on the crystal as relaxed in PBEsol+U, with a U of 2.4 eV on V, so the longitudinal modes and the highest frequency are less sure than the rest.", "The optical frequencies at Γ are without the shift of the longitudinal modes.", "The sums over the modes are given whether or not the crystal survives to each temperature, and leave out anharmonicity, thermal expansion and the spins' part.", "An instability between the calculated wavevectors could be missed, as could a weak one to a uniform strain.", "The Debye temperature is that of a Debye spectrum with the same mean frequency, and can lie far from the usual one, which rests on the sound waves.", "The dispersion's lines are in the reciprocal axes of the conventional cell, and run from Γ up to the wave that doubles the primitive cell. A point with * is interpolated, which is least sure for the lowest branches, and can make a real mode imaginary. At ζ = 0 the longitudinal modes have their shift for that direction. On a superlattice under 10 Å across, a low mode with * can be off by half or more, as one was in our test of HfVGe. Here the interpolation may well make the lowest modes too soft.", "Wavevectors q are in the reciprocal axes of the conventional cell.", "The values leave out spin–orbit coupling.", "The remaining notes are on the crystal's structure and ground state.", "In our tests on five chlorides and bromides, the gap in r²SCAN with a U was up to 1.5 eV too narrow. We have tested no fluoride, whose gap may be several eV too narrow.", "With spin–orbit coupling a gap in r²SCAN+U+rVV10 is usually too narrow, so it needn't be nearer the real one than the gap without.", "r²SCAN+U+rVV10 can choose the wrong magnetic order, or give one to a crystal that really has none."], "caution": "Some of these results are doubtful; see the notes after them.", "values": {"has_imaginary_modes": false, "highest_frequency_cm-1": 736, "optical_frequencies_at_gamma_cm-1": [67, 71, 78, 89, 95, 102, 113, 124, 145, 147, 163, 166, 175, 178, 188, 198, 201, 204, 221, 236, 241, 253, 258, 284, 295, 310, 320, 334, 341, 354, 504, 507, 520, 523, 561, 615, 659, 663, 674, 678, 721, 730], "highest_longitudinal_frequency_at_gamma_cm-1": 731, "frequencies_at_zone_boundary_cm-1": {"q = (0, 0, 1/2)": [28, 30, 42, 53, 57, 66, 97, 102, 114, 116, 119, 132, 157, 163, 163, 167, 182, 195, 197, 208, 218, 230, 238, 241, 249, 263, 288, 289, 310, 319, 336, 342, 358, 506, 508, 522, 523, 614, 624, 659, 664, 679, 685, 731, 736], "q = (0, 1/2, 1/2)": [44, 54, 59, 68, 70, 80, 96, 102, 110, 113, 125, 140, 147, 158, 170, 171, 178, 189, 202, 208, 223, 224, 240, 246, 248, 261, 276, 281, 295, 317, 340, 351, 375, 503, 513, 523, 561, 569, 597, 669, 673, 686, 704, 719, 725], "q = (1/2, 1/2, 0)": [47, 52, 62, 71, 73, 85, 89, 100, 107, 113, 125, 130, 150, 152, 164, 172, 179, 187, 195, 216, 227, 230, 241, 253, 259, 262, 276, 276, 297, 311, 338, 352, 376, 506, 508, 520, 566, 575, 589, 665, 668, 681, 704, 723, 723], "q = (1/2, 0, 0)": [50, 59, 61, 64, 70, 73, 94, 102, 109, 116, 120, 122, 145, 149, 175, 176, 188, 193, 200, 207, 214, 223, 230, 252, 252, 273, 279, 287, 296, 318, 337, 345, 378, 506, 520, 522, 545, 572, 600, 662, 666, 698, 700, 723, 723], "q = (1/2, 1/2, 1/2)": [51, 55, 58, 64, 79, 85, 95, 99, 109, 113, 119, 129, 152, 155, 156, 177, 177, 193, 202, 209, 218, 233, 234, 253, 255, 260, 278, 285, 296, 312, 337, 352, 376, 506, 508, 520, 563, 584, 584, 665, 669, 679, 707, 719, 727], "q = (1/2, 0, 1/2)": [52, 54, 60, 69, 73, 75, 90, 96, 110, 116, 122, 132, 146, 153, 154, 181, 188, 189, 195, 208, 213, 231, 236, 251, 262, 265, 272, 288, 294, 319, 339, 344, 378, 507, 521, 522, 540, 570, 602, 663, 666, 695, 699, 722, 724], "q = (0, 1/2, 0)": [52, 52, 59, 60, 72, 81, 100, 106, 114, 115, 125, 129, 139, 164, 166, 168, 181, 193, 204, 210, 215, 227, 234, 243, 254, 268, 272, 276, 294, 317, 342, 351, 375, 504, 511, 524, 554, 574, 597, 667, 672, 684, 704, 722, 727]}, "dispersion_cm-1": {"(ζ, 0, 0)": {"ζ = 0": [0, 0, 0, 67, 71, 78, 90, 95, 103, 113, 124, 145, 148, 163, 167, 175, 187, 193, 198, 204, 220, 221, 236, 241, 253, 258, 284, 295, 310, 320, 335, 350, 354, 507, 520, 523, 556, 574, 615, 659, 665, 678, 714, 721, 730], "ζ = 1/4*": [31, 41, 53, 65, 71, 76, 92, 94, 104, 114, 127, 134, 147, 159, 166, 178, 182, 190, 194, 209, 216, 225, 234, 242, 263, 265, 279, 292, 302, 312, 338, 349, 368, 507, 520, 523, 552, 573, 607, 661, 665, 684, 711, 721, 728], "ζ = 1/2": [50, 59, 61, 64, 70, 73, 94, 102, 109, 116, 120, 122, 145, 149, 175, 176, 188, 193, 200, 207, 214, 223, 230, 252, 252, 273, 279, 287, 296, 318, 337, 345, 378, 506, 520, 522, 545, 572, 600, 662, 666, 698, 700, 723, 723]}, "(0, ζ, 0)": {"ζ = 0": [0, 0, 0, 67, 71, 78, 89, 95, 105, 113, 124, 145, 147, 163, 167, 175, 179, 189, 198, 204, 221, 231, 240, 241, 253, 258, 285, 295, 310, 320, 336, 341, 354, 507, 508, 523, 548, 590, 615, 659, 674, 678, 704, 725, 730], "ζ = 1/4*": [31, 34, 53, 66, 69, 76, 92, 99, 111, 115, 123, 142, 144, 161, 162, 177, 180, 188, 205, 210, 216, 228, 235, 239, 251, 266, 278, 286, 302, 317, 341, 347, 364, 505, 509, 524, 550, 583, 606, 664, 672, 681, 705, 724, 728], "ζ = 1/2": [52, 52, 59, 60, 72, 81, 100, 106, 114, 115, 125, 129, 139, 164, 166, 168, 181, 193, 204, 210, 215, 227, 234, 243, 254, 268, 272, 276, 294, 317, 342, 351, 375, 504, 511, 524, 554, 574, 597, 667, 672, 684, 704, 722, 727]}, "(0, 0, ζ)": {"ζ = 0": [0, 0, 0, 67, 71, 78, 90, 96, 104, 113, 124, 145, 154, 163, 166, 175, 179, 188, 198, 201, 221, 227, 241, 243, 253, 258, 284, 295, 310, 320, 335, 342, 358, 506, 507, 523, 523, 615, 631, 659, 664, 678, 679, 730, 731], "ζ = 1/4*": [18, 19, 26, 62, 65, 69, 96, 101, 103, 114, 123, 139, 156, 160, 166, 171, 181, 191, 198, 205, 221, 228, 238, 243, 251, 262, 285, 293, 310, 320, 335, 342, 358, 506, 507, 522, 523, 614, 627, 659, 664, 678, 683, 730, 734], "ζ = 1/2": [28, 30, 42, 53, 57, 66, 97, 102, 114, 116, 119, 132, 157, 163, 163, 167, 182, 195, 197, 208, 218, 230, 238, 241, 249, 263, 288, 289, 310, 319, 336, 342, 358, 506, 508, 522, 523, 614, 624, 659, 664, 679, 685, 731, 736]}}, "density_of_states": {"bin_width_cm-1": 40, "percent_of_modes": [2, 10, 10, 8, 10, 10, 8, 7, 5, 2, 0, 0, 4, 4, 4, 1, 5, 4, 4]}, "mean_frequency_cm-1": 302, "mean_frequency_by_element_cm-1": {"Ta": 178, "V": 268, "F": 325}, "debye_temperature_of_the_mean_frequency_K": 579, "widest_gap_cm-1": 125, "branch_groups": [{"branches": 30, "range_cm-1": [0, 320], "kinetic_energy_percent": {"F": 78, "Ta": 17}}, {"branches": 3, "range_cm-1": [334, 378], "kinetic_energy_percent": {"F": 53, "V": 42}}, {"branches": 6, "range_cm-1": [503, 637], "kinetic_energy_percent": {"F": 93}}, {"branches": 6, "range_cm-1": [659, 736], "kinetic_energy_percent": {"F": 92}}], "zero_point_energy_meV_per_atom": 56.1, "vibrational_free_energy_meV_per_atom": {"50 K": 56, "100 K": 53, "200 K": 39, "298 K": 17, "600 K": -90, "1000 K": -287}, "vibrational_entropy_J_per_K_mol_atoms": {"50 K": 3.0, "100 K": 8.3, "200 K": 18.0, "298 K": 25.5, "600 K": 40.9, "1000 K": 53.2}, "isochoric_heat_capacity_J_per_K_mol_atoms": {"50 K": 5.1, "100 K": 10.7, "200 K": 17.1, "298 K": 20.2, "600 K": 23.5, "1000 K": 24.4}, "isochoric_specific_heat_at_298_K_J_per_g_K": 0.473, "mean_on_site_force_constant_N_per_m": {"Ta": 746, "V": 255, "F": 169}, "rms_displacement_along_one_axis_at_298_K_Å": null, "rms_displacement_along_one_axis_at_0_K_Å": null, "rms_displacement_by_axis_at_298_K_Å": null}, "structure": {"cell": {"a": 4.986, "b": 5.422, "c": 8.702, "alpha": 74.42, "beta": 90.01, "gamma": 63.45}, "sites": [["Ta", "2i", 0.2603, 0.517, 0.7269], ["V", "1a", 0, 0, 0], ["F", "2i", 0.0293, 0.2628, 0.4528], ["F", "2i", 0.0066, 0.7367, 0.8653], ["F", "2i", 0.0675, 0.2681, 0.8019], ["F", "2i", 0.4597, 0.7391, 0.0691], ["F", "2i", 0.4499, 0.7475, 0.7087], ["F", "2i", 0.5358, 0.2652, 0.6283]], "relaxed_in": "r²SCAN+U+rVV10 (U = 1 eV on V)", "starting_structure": "a guess, made by putting other elements into another crystal's structure, and relaxing or resizing it with learned potentials"}, "ground_state": {"method": "r²SCAN+U+rVV10", "program": "dft", "energy_above_hull_meV_per_atom": 0, "magnetic_order": "ferromagnetic", "kind_of_order_is_decided_in_this_method": false}, "notes_on_the_results": {"notes": ["No mode is imaginary at the wavevectors that were calculated. Between them the interpolation dips to 16i cm⁻¹ in a few modes, which is probably its own error. Calculated directly at q = (1/6, 1/6, −1/6), where it gave 14i, the lowest mode is 23 cm⁻¹. The interpolation dips at q = (0, 1/8, 1/4) too, where there is no direct result.", "The zone's boundary is listed only where a wave doubles the cell. The softest mode there has 57% of its kinetic energy on Ta and 34% on F, and moves the atoms mostly along b. F moves furthest.", "The displacements are unsettled and may be far off, and the sums at 50 to 200 K are less sure than the rest, since they rest on the longest waves, which the interpolation makes too soft.", "The forces are those of its calculated ferromagnetic order at 0 K.", "The remaining notes are on the crystal's structure and ground state.", "The crystal's relaxation moved far from the starting structure.", "The magnetic order is undecided, since the lowest states are too close to rank with confidence.", "The gap depends on the order: in r²SCAN+U+rVV10 and on the same k-points, another state, with opposed spins and no net moment, has a gap that is 0.06 eV wider."]}, "run_times": {"this_property": ["r²SCAN+U+rVV10 single point, 241 runs (spin-polarised): from 18 s (15 atoms, 144 k-points) to 2.9 min (90 atoms, 24 k-points) on 16 vCPUs, summing to 3.8 h.", "PBEsol+U single point (15 atoms, 60 k-points, spin-polarised): 16 s on 4 vCPUs (AMD EPYC).", "PBEsol+U relaxation, 3 runs (15 atoms, spin-polarised): from 9 s (50 k-points, 2 steps) to 57 s (60 k-points, 24 steps) on 16 vCPUs (AMD EPYC), summing to 85 s.", "PBEsol+U single point with band energies, 2 runs (15 atoms, 168 k-points, spin-polarised): 19 s (bands at 73 k-points) and 33 s (bands at 134 k-points) on 16 vCPUs (AMD EPYC).", "PBEsol+U DFPT permittivity and Born charges with their ground state (15 atoms, 75 k-points, further k-points of its own for the field's response, spin-polarised): 47 s on 16 vCPUs (AMD EPYC).", "phonopy, phonon spectrum and thermal properties from given force constants (15 atoms): 9 s on 4 vCPUs (AMD EPYC).", "phonopy, phonon density of states from given force constants (15 atoms): 5 s on 4 vCPUs (AMD EPYC).", "phonopy, phonon dispersion from given force constants (15 atoms): 2 s on 4 vCPUs (AMD EPYC).", "Together these used 61 vCPU-hours."]}}